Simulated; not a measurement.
{"formula": "CaMg5Bi4", "space_group": "P-3m1", "property": "Seebeck coefficient against doping and temperature", "of": {"carriers": "holes"}, "method": {"name": "Boltzmann equation at a constant relaxation time, on r²SCAN's bands with spin–orbit coupling and without rVV10", "program": "The DFT code and BoltzTraP2 26.3.1", "known_error": "In our tests on six undoped semimetals at 300 K, it had the wrong sign in four, and missed the measured coefficients by 9 to 177 μV/K. In later tests with the DFT code on ScAs and WSi₂, whose bands overlap by over 1 eV, it had the right signs, and missed their small coefficients by up to 7 μV/K. In our tests on 18 doped crystals with gaps under 1 eV in r²SCAN, it missed 76 measured coefficients by 24 μV/K in the median, and nine in ten by under 100. Our checks add no k-points between the lines that a note describes, so a value can occasionally be off by several times what they show, above all where many bands cross near an edge, as in a supercell."}, "notes": ["Each mass is that of one parabolic band with as many holes and the same conductivity or Seebeck coefficient. Those are of the holes alone, and count the undoped crystal's own among them.", "The values without an axis are for grains of all orientations side by side.", "While one sign of carrier conducts, the coefficient depends on how the relaxation time changes with energy, and not on its length. The second set of values has scattering in proportion to the density of states, which in doped crystals missed measurements by more, nearly always falling short, and sometimes had the wrong sign.", "Doping only moves the Fermi level in the static crystal's bands, which is crude at 10²¹ per cm³. Phonon drag and polarons are left out, and whether the crystal can be so doped or so heated isn't calculated.", "The remaining notes are on the crystal's structure and ground state.", "Without spin–orbit coupling, the gap in r²SCAN+rVV10 of a compound of Pb, Bi or Po can be far wider than the real one, as it is in PbTe and Bi₂Te₃.", "With spin–orbit coupling a gap in r²SCAN+rVV10 is usually too narrow, so it needn't be nearer the real one than the gap without."], "caution": "Some of these results are doubtful; see the notes after them.", "values": {"net_doping_per_cm3": [1e+18, 1e+19, 1e+20, 1e+21], "seebeck_coefficient_microvolt_per_K": {"300 K": [-38, 72, 66, null], "600 K": [-71, -38, 100, null], "900 K": [-70, -56, 65, null]}, "seebeck_coefficient_with_scattering_by_density_of_states_microvolt_per_K": {"300 K": [49, 44, 24, null], "600 K": [20, 27, 46, null], "900 K": [-1, 5, 43, null]}, "seebeck_coefficient_by_axis_microvolt_per_K": {"a": {"300 K": [-194, -3, 87, null], "600 K": [-158, -125, 110, null], "900 K": [-133, -120, 37, null]}, "c": {"300 K": [105, 110, 47, null], "600 K": [86, 95, 89, null], "900 K": [87, 92, 106, null]}}, "conductivity_over_relaxation_time_1e18_per_ohm_m_s": {"300 K": [1.1, 1.4, 6.1, null], "600 K": [3.7, 3.6, 6.3, null], "900 K": [7.0, 6.9, 7.8, null]}, "conductivity_over_relaxation_time_by_axis_1e18_per_ohm_m_s": {"a": {"300 K": [0.79, 0.69, 4.3, null], "600 K": [3.5, 3.2, 4.8, null], "900 K": [7.6, 7.3, 6.9, null]}, "c": {"300 K": [1.7, 2.7, 9.7, null], "600 K": [3.9, 4.2, 9.2, null], "900 K": [6.0, 6.2, 9.5, null]}}, "undoped_seebeck_coefficient_microvolt_per_K": {"300 K": -56, "600 K": -75, "900 K": -72}, "undoped_seebeck_coefficient_with_scattering_by_density_of_states_microvolt_per_K": {"300 K": 49, "600 K": 19, "900 K": -2}, "undoped_seebeck_coefficient_by_axis_microvolt_per_K": {"a": {"300 K": -210, "600 K": -162, "900 K": -134}, "c": {"300 K": 100, "600 K": 85, "900 K": 86}}, "undoped_conductivity_over_relaxation_time_1e18_per_ohm_m_s": {"300 K": 1.1, "600 K": 3.7, "900 K": 7.1}, "undoped_conductivity_over_relaxation_time_by_axis_1e18_per_ohm_m_s": {"a": {"300 K": 0.83, "600 K": 3.6, "900 K": 7.6}, "c": {"300 K": 1.6, "600 K": 3.9, "900 K": 6.0}}, "undoped_carriers_of_each_sign_per_cm3": {"300 K": 5.3e+18, "600 K": 2.3e+19, "900 K": 5.1e+19}, "fermi_level_below_the_valence_band_top_eV": {"300 K": [0.03, 0.06, 0.19, null], "600 K": [0.05, 0.06, 0.17, null], "900 K": [0.06, 0.07, 0.15, null]}, "conductivity_mass_in_electron_masses": {"300 K": [0.25, 0.28, 0.46, null], "600 K": [0.39, 0.39, 0.48, null], "900 K": [0.47, 0.47, 0.51, null]}, "seebeck_mass_in_electron_masses": {"300 K": [0.28, 0.3, 0.49, null], "600 K": [0.4, 0.41, 0.49, null], "900 K": [0.48, 0.48, 0.52, null]}, "highest_power_factor_over_relaxation_time_1e10_W_per_m_K2_s": {"300 K": 2.8, "600 K": 8.2, "900 K": 14}, "doping_at_that_power_factor_per_cm3": {"300 K": 1e+20, "600 K": 2e+20, "900 K": 4e+20}, "seebeck_coefficient_at_that_power_factor_microvolt_per_K": {"300 K": 58, "600 K": 84, "900 K": 84}, "gap_of_these_bands_eV": 0.02}, "structure": {"cell": {"a": 4.69, "c": 15.036}, "sites": [["Ca", "1a", 0, 0, 0], ["Mg", "1b", 0, 0, 0.5], ["Mg", "2d", "1/3", "2/3", 0.1919], ["Mg", "2d", "1/3", "2/3", 0.6795], ["Bi", "2d", "1/3", "2/3", 0.3911], ["Bi", "2d", "1/3", "2/3", 0.8766]], "relaxed_in": "r²SCAN+rVV10", "starting_structure": "a calculated one, made by putting other elements into a structure from the Materials Project or the Crystallography Open Database and relaxing it with the learned potential PET-OMat"}, "ground_state": {"method": "r²SCAN+rVV10", "program": "dft", "energy_above_hull_meV_per_atom": 1, "magnetic_order": "none"}, "notes_on_the_results": {"notes": ["The undoped crystal's own electrons and holes change the coefficient by 10 μV/K or more up to 10¹⁹ per cm³ at 300 K, up to 10²⁰ at 600 K and up to 10²⁰ at 900 K, and the second set's often at heavier doping and lower temperature too. Those values, of which some even have their sign reversed, hang on the gap, and on giving electrons and holes the same relaxation time. r²SCAN usually makes a gap too narrow. HSE06 gives these bands no gap.", "The bands have a gap of 0.02 eV, against a gap of 0.53 eV without spin–orbit coupling. A narrow gap or an overlap can change much with the method, and these results with it.", "The sums count the calculated bands' states within 1.2 eV of the band edges, with BoltzTraP2's limit on the Fermi function's argument (fd._FD_XMAX) set to 60. For the second set, our script finds the mean squared velocity at each energy in bins of 0.005 meV, on up to eight randomly shifted k-meshes.", "BoltzTraP2 interpolated the bands from 426 k-points that symmetry leaves distinct, and misses further points near the edges by about 1 meV. The crystal's lattice planes lie up to 15.0 Å apart, so each k-point near a band edge was put on a line of 12 across the zone, at right angles to those planes. As a check, the sums were repeated with lines of half as many, and with a Fourier series that is smoother from one line to the next, and on a coarser mesh of the interpolated bands, each time with other random shifts. That changes the given tables of Seebeck coefficients and conductivities by 4% or less, with a coefficient's size taken as at least 86 μV/K and at most 500.", "The undoped values hang on the gap, and the coefficient above all on the assumption that electrons and holes have the same relaxation time. At 300 and 600 K the two sets disagree even in its sign, so the bands alone don't settle it.", "A null Seebeck coefficient at one doping is where the Fermi level would lie over 0.5 eV beyond the gap, which wasn't calculated.", "The highest power factor is sought among the dopings of 10¹⁷ to 10²¹ per cm³ that give the coefficient the carriers' own sign, and leave the Fermi level within 0.5 eV of the gap. At 300, 600 and 900 K its coefficient is under 100 μV/K in size, so the carriers' own conduction of heat would leave a poor thermoelectric."]}, "run_times": {"this_property": ["r²SCAN single point, 2 runs (10 atoms): 7 s (36 k-points) and 12 s (192 k-points) on 4 vCPUs (AMD EPYC).", "r²SCAN single point with band energies (10 atoms, 98 k-points, bands at 70 k-points): 10 s on 16 vCPUs (AMD EPYC).", "r²SCAN single point with band energies, 3 runs (10 atoms, 98 k-points): from 9 s (bands at 5 k-points) to 12 s (bands at 21 k-points) on 4 vCPUs (AMD EPYC), summing to 33 s.", "r²SCAN+SOC single point with band energies, 4 runs (10 atoms, 72 k-points): from 14 s (bands at 19 k-points) to 35 s (bands at 108 k-points) on 16 vCPUs (Intel Xeon), summing to 99 s.", "r²SCAN+SOC single point with band energies (10 atoms, 72 k-points, bands at 231 k-points): 2.6 min on 16 vCPUs (Intel Xeon).", "BoltzTraP2, band interpolation and Boltzmann transport, 4 runs (10 atoms, 8 bands): from 25 s to 47 s (both of those: 426 irreducible k-points) on 4 vCPUs (AMD EPYC), summing to 2.3 min.", "Together these used 83 vCPU-minutes."]}}